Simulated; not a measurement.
{"title": "A matched pair for the selective deposition of HfO₂: HfCl₄, with SiMe₂(NMe₂)₂ as the inhibitor, on Cu(111) and on TiO₂", "precursor": "HfCl₄ [hafnium tetrachloride]", "inhibitor": "SiMe₂(NMe₂)₂ [bis(dimethylamino)dimethylsilane]", "co-reactant": "H₂O [water]", "series": ["Selective deposition: HfCl₄ [hafnium tetrachloride], after each inhibitor, on two surfaces. The first is bare Cu(111), and the second is amorphous TiO₂ with 4.1 OH per nm²", "Selective deposition: HfCl₄ [hafnium tetrachloride], after SiMe₂(NMe₂)₂ [bis(dimethylamino)dimethylsilane], on two surfaces. The first is bare Cu(111), and the second is each member in turn"], "method": "Plane-wave PAW DFT, on periodic slabs. Learned potentials quenched any glass and proposed the poses and paths, and r²SCAN+rVV10 refined the lowest, so it gives the structures, bond lengths and charges. The other functionals' energies are single points on those structures, with hybrids only where the slab has a gap. A lower pose or path may exist, and only a few sorts of first reaction were searched. On a layer those were up to three sorts at what is left of the surface, and one attack on the inhibitor.", "known_errors": "Such calculations failed our test of whether they predict a measured selectivity. A kinetic rule, which we fixed beforehand, turned their energies into a call of growth on one surface, on the other, or with no selectivity. It was right for 22 of 50 published cases (44%), where always saying “no selectivity” is right for 25. Of the 25 selective cases it got 6 and had 3 backwards, and it called 9 of the other 25 selective. Where all the functionals agreed it was right for 19 of 38. On 24 further cases it got 11, as does that same guess. This tests the slabs, the energies and that rule together, and says nothing of any one energy's accuracy. The simpler comparisons of rates that are given here weren't tested themselves, and neither they nor the methods' agreement should be read as a forecast of whether or where a film grows. Each surface is one small, ideal patch, which is taken to stay as it is. A rate is that of the most reactive site that was found, however scarce, so a face with few such sites can seem as reactive as one with many. Steps, grain boundaries, dirt, later reactions, the precursor's decomposition in the gas and the growth of nuclei are left out, so a ratio of first steps' rates isn't a film's selectivity. This method's transition states missed our check against measurements: r²SCAN+rVV10 put 18 of 19, mostly of small molecules on silicon and metals, lower against the gas than experiments do, and was off by 0.38 eV on average (76% of their mean size, or 3.7 decades in a rate at 250 °C), and rev-vdW-DF2 by 0.30 eV (59%). A second check judged r²SCAN+rVV10's mean errors by pass marks that we fixed beforehand. Its measurements are mostly of small molecules, and its desorptions mostly of weakly bound ones, near 200 K. The 55 free-energy barriers to desorption from metals were 22% off, mostly too high, which passes, but is no better than guessing one value for all (rev-vdW-DF2 was 30% off, mostly too low, and misses). Without Au and Ag r²SCAN+rVV10's error is 32%, which would miss. The 31 on bare oxides and graphite were 18% off, which passes (rev-vdW-DF2 was 29% off, and misses). The 20 prefactors of desorption were 1.5 decades off, mostly too high, which only just passes, but is no better than guessing one value for all. The 16 free-energy barriers to a first reaction on metals were 26% off, mostly too low, which misses (rev-vdW-DF2 was 26% off, mostly too low, and misses). The 14 free-energy barriers to a layer's decomposition on metals were 51% off, mostly too high, which misses, and is no better than guessing one value for all (rev-vdW-DF2 was 50% off, and misses). The worst was four times too high, in a perfect layer that left its fragments no free site, and 3 more layers gave no value. The 10 chances that a precursor reacts at a collision were 4.2 decades off, too high in 8, which misses, and is no better than guessing one value for all (rev-vdW-DF2 was 4.0 decades off, too high in 8, and misses). About half of those references are our estimates from the dose that saturates a face, whereas the calculation is for its best site. The 12 chances that H₂ or CH₄ reacts at a collision with a metal were 1.6 decades off, too high in 12, which passes (rev-vdW-DF2 was 1.0 decades off, too high in 10, and passes). The 43 full layers' densities were 27% off, which misses. On metals the outcome was right for 42 of 43 molecules that react on heating, and 18 of 27 that leave whole, which misses. Another 5 of its slowest cases hadn't ended. No rate was checked for a precursor of Mo, Ru or Hf, on a native oxide, or for any precursor on a layer.", "definitions": "Energies are electronic ones, in eV, with no zero-point term. A binding energy, a top and a reaction energy count from the surface and the molecule apart, and are negative where they lie lower. A reaction's top is its highest saddle, or what stands in for one, and its products may lie higher still. Its barrier is that top above the whole molecule's bound state, as it's given. No barrier was searched between that state and the gas or a path's start, so the desorption barrier is taken as the binding's size. A reaction's values are those of the site where its path was followed, and its product may lie lower at another. A table of the fastest reaction's rates takes each method's own fastest at each temperature. But on a layer each reaction's way in from the gas was followed too, and gives the top where it's the harder step. A layer's loss counts from the intact layer, with any co-reactant apart. It's that of one of the better-held molecules, so a weaker one may go sooner, and the last ones later. A method that has no value for it is given r²SCAN+rVV10's in the fates. Those and the uptakes are a freshly dosed layer's, before any co-reactant. A star marks what is bound to the surface, and ·H a molecule or ligand that has taken up a hydrogen.", "rates": {"about": "Rates are by transition-state theory, from each named method's energies on r²SCAN+rVV10's structures, with a value for each temperature. The spread is the range of the methods' logarithms. rev-vdW-DF2 and optB88-vdW are close kin, so their agreement shows little. Gases are ideal, with their translation, rigid rotation, symmetry number and spin. Calculated vibrations are r²SCAN+rVV10's harmonic ones, of the whole molecule and of the surface's light atoms that it engages. A small imaginary one counts as real, and any under 50 cm⁻¹ is raised to that. Vibrations from the clean face are r²SCAN+rVV10's harmonic ones for the same sort of state without the inhibitor, so they leave out any entropy that crowding takes. Estimated vibrations come from a rule of ours, which turns a gas's rigid motions into soft vibrations and is fitted to calculated ones, so their prefactors are only typical ones. On 919 calculated states, most of them outside that fit, it misses the free energy's thermal part by 12% on average (about 13-fold in a rate at 280 °C), and by far more with bulky ligands, so it's shifted to match a like calculated state where there is one. Every site is taken to cover 0.2 nm², to match the calculated one, to ignore its neighbours and to trap each molecule that strikes it while it's empty. Desorption follows from that by detailed balance. “At once” marks a constant over kT/h, about 10¹³ s⁻¹, where this theory fails and no spread is given. A reaction's rate is how fast an unreacted site is converted for good, if that were its only reaction. A product can fall back until its by-product leaves, or until a further step uses it up, which is assumed to take a second. Only the time that a site spends unreacted is counted, so a rate can exceed that step's. A layer's group that leaves as a molecule counts as lost only once it's in the gas. An H atom that splits off an arriving molecule on a metal is assumed not to return. The rate includes the wait for a molecule, so it can't exceed the collisions, and methods that all reach that limit may still differ on the barrier. Tunnelling, other conformers and a weakly bound molecule's free gliding are left out, so the spread isn't the whole error. These are single steps on an ideal face, and not rates of growth.", "celsius": [150, 250, 350], "pressures_Pa": {"precursor": 10, "inhibitor": 100, "co-reactant": 100}}, "surfaces": {"Cu(111)": {"is": "bare Cu(111)", "work_function_eV": {"r²SCAN+rVV10": 4.93}}, "TiO₂": {"is": "amorphous TiO₂ with 4.1 OH per nm²", "note": "This is one patch of 1.5 nm² of one glass, whose sites differ from each other and from other patches'. It has a hollow about 5 Å deep.", "slab's_band_edges_from_the_vacuum_eV": {"r²SCAN+rVV10": {"highest_filled": -7.82, "lowest_empty": -4.6}, "HSE06-D3(BJ)": {"highest_filled": -8.55, "lowest_empty": -4.15}}}}, "precursor_on_the_clean_surfaces": {"Cu(111)": {"cell": "0.88 nm², 64 atoms before the gas, 4×4 k-points and 510 eV", "whole_molecule": {"held_by": "4 bonds between its Hf and the face's Cu and 3 bonds between its Cl and the face's Cu", "shortest_distances_Å": {"its Hf to the face's Cu": 2.51, "its Cl to the face's Cu": 2.43}, "its_most_stretched_bond": "Hf–Cl, by 8%", "bader_charge_of_the_bound_molecule_e": -0.3, "binding_energy_eV": {"r²SCAN+rVV10": -1.24, "rev-vdW-DF2": -0.72, "optB88-vdW": -0.78, "spread": "0.52 eV (42%)"}, "vibrations": "calculated", "desorption": {"log10_prefactor_per_second_at_250_C": 16.5, "log10_rate_constant_per_second": {"r²SCAN+rVV10": [3.0, 5.6, 7.4], "rev-vdW-DF2": [9.2, 10.6, 11.6], "optB88-vdW": [8.5, 10.1, 11.1], "spread": [6.2, 5.0, 4.2]}}}, "fastest_reaction_by_r²SCAN+rVV10_at_250_C": {"equation": "HfCl₄ → HfCl₃* + Cl*", "doubts": ["Some of these results are doubtful; see the notes after them."], "sort": "scission of its Hf–Cl bond", "lengths_at_its_top_Å": {"Hf–Cl, parting": 2.95}, "bader_charge_of_the_gas's_atoms_at_its_end_e": -0.21, "reaction_energy_eV": {"r²SCAN+rVV10": -1.19, "rev-vdW-DF2": -0.71, "optB88-vdW": -0.77, "spread": "0.48 eV (40%)"}, "vibrations": "calculated", "log10_prefactor_per_second_at_250_C": 12.8, "notes_on_the_results": {"doubts": ["By r²SCAN+rVV10 at 250 °C its product mostly falls back, so its rate rests on the assumed further step, and would be higher if that is quicker, as when its parts move apart on the metal or one of them desorbs."]}}}, "TiO₂": {"cell": "1.46 nm², 117 atoms before the gas, 1×1 k-points and 540 eV", "whole_molecule": {"held_by": "2 bonds between its Hf and the face's O and 1 bond between its Cl and the face's Ti", "shortest_distances_Å": {"its Hf to the face's O": 2.14, "its Cl to the face's Ti": 2.54}, "its_most_stretched_bond": "Hf–Cl, by 15%", "bader_charge_of_the_bound_molecule_e": -0.06, "binding_energy_eV": {"r²SCAN+rVV10": -2.11, "rev-vdW-DF2": -1.74, "optB88-vdW": -1.96, "HSE06-D3(BJ)": -2.34, "ωB97M-V": -2.22, "spread": "0.60 eV (28%)"}, "vibrations": "calculated", "desorption": {"log10_prefactor_per_second_at_250_C": 17.7, "log10_rate_constant_per_second": {"r²SCAN+rVV10": [-6.1, -1.5, 1.5], "rev-vdW-DF2": [-1.6, 2.1, 4.6], "optB88-vdW": [-4.2, 0.0, 2.8], "HSE06-D3(BJ)": [-8.8, -3.7, -0.3], "ωB97M-V": [-7.3, -2.5, 0.7], "spread": [7.2, 5.8, 4.9]}}}, "fastest_reaction_by_r²SCAN+rVV10_at_250_C": {"equation": "O–H* + HfCl₄ → O–HfCl₃* + HCl", "sort": "exchange of its Cl with the face's O–H", "lengths_at_its_top_Å": {"O–H, parting": 1.42, "H–Cl, forming": 1.43, "Hf–O, forming": 2.1}, "reaction_energy_with_the_by_product_in_the_gas_eV": {"r²SCAN+rVV10": -1.1, "rev-vdW-DF2": -0.93, "optB88-vdW": -1.07, "HSE06-D3(BJ)": -1.35, "ωB97M-V": -1.19, "spread": "0.42 eV (38%)"}, "desorption_barrier_of_the_by_product_eV": {"r²SCAN+rVV10": 0.54, "rev-vdW-DF2": 0.43, "optB88-vdW": 0.53, "HSE06-D3(BJ)": 0.5, "ωB97M-V": 0.54, "spread": "0.11 eV (20%)"}, "vibrations": "calculated and estimated", "log10_prefactor_per_second_at_250_C": 13.0}, "other_reactions": [{"equation": "HfCl₄ → HfCl₃* + Cl*", "r²SCAN+rVV10": {"reaction_energy_eV": -1.79}, "notes_on_the_results": {"doubts": ["At 250 °C its product mostly falls back."]}}]}}, "inhibitor_on_the_clean_surfaces": {"Cu(111)": {"cell": "0.88 nm², 64 atoms before the gas, 4×4 k-points and 510 eV", "whole_molecule": {"held_by": "no bond or hydrogen bond, going by distances", "shortest_distances_Å": {"its N to the face's Cu": 2.35}, "its_most_stretched_bond": "Si–N, by 3%", "bader_charge_of_the_bound_molecule_e": 0.01, "binding_energy_eV": {"r²SCAN+rVV10": -1.16, "rev-vdW-DF2": -0.77, "optB88-vdW": -0.94, "spread": "0.39 eV (34%)"}, "vibrations": "calculated", "desorption": {"log10_prefactor_per_second_at_250_C": 19.7, "log10_rate_constant_per_second": {"r²SCAN+rVV10": [6.9, 9.4, 11.0], "rev-vdW-DF2": [11.5, "at once", "at once"], "optB88-vdW": [9.5, 11.5, 12.8], "spread": [4.6, null, null]}}}, "fastest_reaction_by_r²SCAN+rVV10_at_250_C": {"equation": "SiMe₂(NMe₂)₂ → C₆H₁₇N₂Si* + H*, by C–H scission", "doubts": ["Some of these results are doubtful; see the notes after them."], "sort": "scission of one of its C–H bonds", "lengths_at_its_top_Å": {"C–H, parting": 1.96}, "bader_charge_of_the_gas's_atoms_at_its_end_e": -0.38, "reaction_energy_eV": {"r²SCAN+rVV10": -0.47, "rev-vdW-DF2": -0.07, "optB88-vdW": -0.18, "spread": "0.40 eV (85%)"}, "vibrations": "calculated", "log10_prefactor_per_second_at_250_C": 14.9, "notes_on_the_results": {"doubts": ["By r²SCAN+rVV10 at 250 °C its H could return within a second, so its rate holds only if that H is carried off.", "Its reaction energy is that of a lower form of the product, to which no way was calculated."]}}, "other_reactions": [{"equation": "SiMe₂(NMe₂)₂ → SiMe₂(NMe₂)* + NMe₂*", "doubts": ["Some of these results are doubtful; see the notes after them."], "r²SCAN+rVV10": {"reaction_energy_eV": -0.65}, "notes_on_the_results": {"doubts": ["At 250 °C its product mostly falls back.", "Another proposed path, which might be lower, came to nothing in DFT.", "On its path the molecule comes near its periodic image, so the values include that contact.", "Its reaction energy is that of a lower form of the product, to which no way was calculated."]}}]}, "TiO₂": {"cell": "1.46 nm², 117 atoms before the gas, 1×1 k-points and 540 eV", "whole_molecule": {"held_by": "2 bonds between its N and the face's Ti", "shortest_distances_Å": {"its N to the face's Ti": 2.36}, "its_most_stretched_bond": "Si–N, by 4%", "bader_charge_of_the_bound_molecule_e": 0.26, "binding_energy_eV": {"r²SCAN+rVV10": -1.38, "rev-vdW-DF2": -1.15, "optB88-vdW": -1.41, "HSE06-D3(BJ)": -1.32, "ωB97M-V": -1.38, "spread": "0.26 eV (19%)"}, "vibrations": "calculated", "desorption": {"log10_prefactor_per_second_at_250_C": 20.7, "log10_rate_constant_per_second": {"r²SCAN+rVV10": [6.1, 8.9, 10.8], "rev-vdW-DF2": [8.9, 11.1, 12.7], "optB88-vdW": [5.7, 8.6, 10.5], "HSE06-D3(BJ)": [6.9, 9.5, 11.3], "ωB97M-V": [6.2, 9.0, 10.8], "spread": [3.2, 2.5, 2.2]}}}, "fastest_reaction_by_r²SCAN+rVV10_at_250_C": {"equation": "O–H* + SiMe₂(NMe₂)₂ → O–SiMe₂(NMe₂)* + HNMe₂", "doubts": ["Some of these results are doubtful; see the notes after them."], "sort": "exchange of its NMe₂ with the face's O–H", "lengths_at_its_top_Å": {"O–H, parting": 2.19, "H–N, forming": 1.02, "Si–O, forming": 3.04}, "reaction_energy_with_the_by_product_in_the_gas_eV": {"r²SCAN+rVV10": -1.45, "rev-vdW-DF2": -1.26, "optB88-vdW": -1.45, "HSE06-D3(BJ)": -1.53, "spread": "0.27 eV (19%)"}, "desorption_barrier_of_the_by_product_eV": {"r²SCAN+rVV10": 0.62, "rev-vdW-DF2": 0.56, "optB88-vdW": 0.76, "HSE06-D3(BJ)": 0.72, "spread": "0.20 eV (32%)"}, "vibrations": "calculated", "log10_prefactor_per_second_at_250_C": 11.4, "notes_on_the_results": {"doubts": ["Its saddle is very loose, or another motion's."]}}, "other_reactions": [{"equation": "SiMe₂(NMe₂)₂ → SiMe₂(NMe₂)* + NMe₂*", "doubts": ["Some of these results are doubtful; see the notes after them."], "r²SCAN+rVV10": {"reaction_energy_eV": -1.43}, "notes_on_the_results": {"doubts": ["At 250 °C its product mostly falls back.", "A path with a saddle 0.16 eV lower was passed over, for its poorer product or its other stages.", "Its reaction energy is that of a lower form of the product, to which no way was calculated."]}}]}}, "inhibitor_layers": {"Cu(111)": {"form": "a layer of SiC₆H₁₇N₂ from SiMe₂(NMe₂)₂, held by C–Cu bonds (SiMe₂(NMe₂)₂ → SiC₆H₁₇N₂* + ½ H₂)", "molecules_in_the_cell": 3, "molecules_per_nm2": 2.0, "height_Å": 6.1, "bonds_to_the_face": {"C–Cu": {"for_each_molecule": 1.7, "mean_Å": 2.16}, "N–Cu": {"for_each_molecule": 0.7, "mean_Å": 2.19}}, "share_of_the_face_hidden_from_above": 0.95, "widest_opening_from_above_Å": 1.1, "widest_opening_with_one_missing_Å": 5.5, "energy_of_adding_the_first_eV": {"r²SCAN+rVV10": -0.42, "rev-vdW-DF2": 0.03, "optB88-vdW": -0.05, "spread": "0.45 eV (107%)"}, "notes_on_the_results": {"doubts": ["By r²SCAN+rVV10 this form wouldn't be taken up in 100 s at 100 Pa and then stay for a second, between 100 and 300 °C, so the layer may not form.", "At 200 °C, with the inhibitor at 100 Pa and what it gives off at 0.1 Pa, this layer's free energy is about 1.4 eV a cell above that of the clean face, by r²SCAN+rVV10 and a lone molecule's thermal terms. So it would fill only with more of the inhibitor, or less of that gas."]}}, "TiO₂": {"form": "a layer of SiC₄H₁₂N from SiMe₂(NMe₂)₂, held by Si–O and N–Ti bonds, in place of some of the face's H (SiMe₂(NMe₂)₂ + H* → SiC₄H₁₂N* + C₂H₇N)", "molecules_in_the_cell": 3, "molecules_per_nm2": 2.0, "height_Å": 3.3, "bonds_to_the_face": {"Si–O": {"for_each_molecule": 1.0, "mean_Å": 1.66}, "N–Ti": {"for_each_molecule": 0.3, "mean_Å": 2.46}}, "share_of_the_face_hidden_from_above": 0.75, "widest_opening_from_above_Å": 4.2, "widest_opening_with_one_missing_Å": 7.4, "face's_protons_left_in_the_cell": {"O–H": 3}, "energy_of_adding_the_first_eV": {"r²SCAN+rVV10": -1.43, "rev-vdW-DF2": -1.34, "optB88-vdW": -1.54, "HSE06-D3(BJ)": -1.59, "ωB97M-V": -1.41, "spread": "0.25 eV (17%)"}, "loss_by_heat": {"equation": "C₄H₁₂NOSi* + H* → C₄H₁₃NOSi", "doubts": ["Some of these results are doubtful; see the notes after them."], "reaction_energy_with_the_by_product_in_the_gas_eV": {"r²SCAN+rVV10": 1.57, "rev-vdW-DF2": 1.26, "optB88-vdW": 1.6, "HSE06-D3(BJ)": 1.62, "spread": "0.36 eV (23%)"}, "vibrations": "calculated", "log10_rate_per_molecule_per_second": {"r²SCAN+rVV10": [2.2, 4.5, 5.7], "rev-vdW-DF2": [3.2, 4.9, 6.0], "optB88-vdW": [1.8, 4.5, 5.7], "HSE06-D3(BJ)": [1.6, 4.5, 5.8], "spread": [1.6, 0.4, 0.3]}, "notes_on_the_results": {"doubts": ["A stretch of its way has no located saddle, and a higher one may lie there.", "The layer is crowded, in that its weakest molecule gains 0.3 eV less than a lone one in r²SCAN+rVV10. Any one molecule's loss can relieve that, so a fast loss may only thin the layer."]}}, "loss_by_H₂O": {"equation": "C₄H₁₂NOSi* + H₂O → C₄H₁₃NOSi + OH*", "doubts": ["Some of these results are doubtful; see the notes after them."], "reaction_energy_with_the_by_product_in_the_gas_eV": {"r²SCAN+rVV10": 1.06, "rev-vdW-DF2": 0.96, "optB88-vdW": 1.24, "HSE06-D3(BJ)": 1.24, "spread": "0.28 eV (26%)"}, "vibrations": "calculated", "log10_rate_per_molecule_per_second": {"r²SCAN+rVV10": [-3.1, -2.0, -1.5], "rev-vdW-DF2": [-4.2, -3.2, -2.5], "optB88-vdW": [-5.1, -3.2, -2.5], "HSE06-D3(BJ)": [-5.8, -4.5, -3.6], "spread": [2.7, 2.5, 2.1]}, "notes_on_the_results": {"doubts": ["A stretch of its way has no located saddle, and a higher one may lie there.", "The layer is crowded, in that its weakest molecule gains 0.3 eV less than a lone one in r²SCAN+rVV10. Any one molecule's loss can relieve that, so a fast loss may only thin the layer."]}}}}, "precursor_on_a_full_layer": {"Cu(111)": "It wasn't calculated, since this layer isn't shown to stay at any of these temperatures, by any of the methods.", "TiO₂": {"note": "These take the layer as given, though r²SCAN+rVV10 doesn't show it to stay at 150 or 250 or 350 °C.", "cell": "1.46 nm², with 168 atoms in the slab and its layer, 1×1 k-points and a cutoff of 540 eV", "not_searched": ["The clean face's reaction HfCl₄ → HfCl₃* + Cl* wasn't searched here."], "whole_molecule": {"held_by": "bonding of its Hf to the face's O, bonding of its Cl to the face's Ti and hydrogen bonding of its Cl to the face's H", "shortest_distances_Å": {"its Cl to the face's Ti": 2.65, "its Hf to the face's O": 2.19}, "height_of_its_Hf_above_the_undisturbed_layer's_highest_heavy_atom_Å": -2.7, "bader_charge_of_the_bound_molecule_e": -0.04, "binding_energy_eV": {"r²SCAN+rVV10": -1.28, "rev-vdW-DF2": -0.91, "optB88-vdW": -1.22, "HSE06-D3(BJ)": -1.46, "spread": "0.55 eV (43%)"}, "vibrations": "estimated", "desorption": {"log10_prefactor_per_second_at_250_C": 17.8, "log10_rate_constant_per_second": {"r²SCAN+rVV10": [2.6, 5.5, 7.5], "rev-vdW-DF2": [7.0, 9.1, 10.5], "optB88-vdW": [3.3, 6.1, 8.0], "HSE06-D3(BJ)": [0.5, 3.8, 6.1], "spread": [6.5, 5.3, 4.4]}}}, "other_reactions": [{"equation": "O–[C₄H₁₂NSi]* + HfCl₄ → O–HfCl₃* + [C₄H₁₂NSi]Cl*, where the inhibitor's group is in square brackets", "r²SCAN+rVV10": {"reaction_energy_eV": -0.82}, "notes_on_the_results": {"doubts": ["At 250 °C its product mostly falls back."]}}]}}, "precursor_on_a_layer_with_one_molecule_missing": {"Cu(111)": "It wasn't calculated, since this layer isn't shown to stay at any of these temperatures, by any of the methods.", "TiO₂": {"note": "These take the layer as given, though r²SCAN+rVV10 doesn't show it to stay at 150 or 250 or 350 °C.", "cell": "1.46 nm², with 151 atoms in the slab and its layer, 1×1 k-points and a cutoff of 540 eV", "doubts": ["Some of these results are doubtful; see the notes after them."], "not_searched": ["The clean face's reaction HfCl₄ → HfCl₃* + Cl* wasn't searched here."], "whole_molecule": {"held_by": "bonding of its Hf to the face's O and hydrogen bonding of its Cl to the face's H", "shortest_distances_Å": {"its Cl to the face's H": 2.0, "its Hf to the face's O": 2.1}, "height_of_its_Hf_above_the_undisturbed_layer's_highest_heavy_atom_Å": -1.7, "bader_charge_of_the_bound_molecule_e": -0.11, "binding_energy_eV": {"r²SCAN+rVV10": -1.71, "rev-vdW-DF2": -1.52, "optB88-vdW": -1.81, "HSE06-D3(BJ)": -2.05, "spread": "0.53 eV (31%)"}, "vibrations": "estimated", "desorption": {"log10_prefactor_per_second_at_250_C": 17.8, "log10_rate_constant_per_second": {"r²SCAN+rVV10": [-2.5, 1.4, 4.0], "rev-vdW-DF2": [-0.3, 3.2, 5.5], "optB88-vdW": [-3.7, 0.4, 3.2], "HSE06-D3(BJ)": [-6.6, -1.9, 1.2], "spread": [6.3, 5.1, 4.3]}}}, "other_reactions": [{"equation": "O–[C₄H₁₂NSi]* + HfCl₄ → O–HfCl₃* + [C₄H₁₂NSi]Cl*, where the inhibitor's group is in square brackets", "doubts": ["Its way in between the inhibitors wasn't followed all the way from the gas, and may have a higher point."], "r²SCAN+rVV10": {"reaction_energy_eV": -0.85}, "notes_on_the_results": {"doubts": ["At 250 °C its product mostly falls back."]}}], "notes_on_the_results": {"doubts": ["Other bonds changed too, or an inhibitor was pushed up, and the energies include that."]}}}, "comparison": {"about": "These are calculated steps on ideal slabs, and no forecast of whether or where a film grows, even where the methods agree. A rule that we built on such steps called 22 of 50 published cases of selective deposition rightly (44%), where always saying “no selectivity” gets 25. What follows comes from the same states as the rates above. The precursor's uptake is how often an empty site gains it for at least a second. Where the bound molecule stays that long, every collision is assumed to count, less any that a calculated saddle before that state turns back. Otherwise it's the collisions times the chance of its likeliest reaction that leaves its central atom there. It has a range where a product can fall back or carry that atom off, or where the whole molecule, if it ignored its neighbours, would fill most sites but leaves within a second, as the further step that uses that state up takes a second or no time. Where r²SCAN+rVV10 has a by-product leave within that second, its calculated exit is the further step, and gives no range. By our own criterion the inhibitor stays where a lone molecule takes the layer's form within 100 s at 100 Pa, and then can't return to the gas within a second. A form that loses an H to a metal, or an acidic one to a bare metallic nitride's N or a metal's adsorbed O (whose hop to the metal is assumed), stays instead unless it's over 0.2 eV uphill in free energy, with that H adsorbed or gone as H₂ at 0.1 Pa, and always where we lack the H's energy. The layer is then taken to be complete, unless heat removes one of its molecules, or takes one over the top of a scission on a metal (other than a β hydrogen's), within a second, which may only thin it, and the precursor then has no rate. Nor has it where a form that wouldn't last crosses such a top, or loses one of two fragments other than H, sooner than it returns to the gas. Otherwise, where no form stays the surface is taken to be clean, though a few molecules may still break there, and where only another form does, whose layer wasn't calculated, the precursor has no rate. A layer is full by our own cut-off on what a further molecule gains, and a missing molecule's site is as it was before the inhibitor came. Further bonds, cross-links and reactions of a molecule's leftover ligands are left out, and only a few sorts of loss were searched. A form that has given off a by-product is assumed not to return, though on a hydroxylated oxide it might, by taking a neighbouring OH's proton.", "the_inhibitor's_fate": {"Cu(111)": {"r²SCAN+rVV10": ["has no known fate (its layer's energies and a lone molecule's disagree)", "doesn't stay", "doesn't stay"], "rev-vdW-DF2": ["doesn't stay", "doesn't stay", "doesn't stay"], "optB88-vdW": ["doesn't stay", "doesn't stay", "doesn't stay"]}, "TiO₂": {"r²SCAN+rVV10": ["thins or decomposes", "thins or decomposes", "thins or decomposes"], "rev-vdW-DF2": ["thins or decomposes", "thins or decomposes", "thins or decomposes"], "optB88-vdW": ["thins or decomposes", "thins or decomposes", "thins or decomposes"], "HSE06-D3(BJ)": ["thins or decomposes", "thins or decomposes", "thins or decomposes"]}}, "log10_of_the_precursor's_uptake_on_Cu(111)_over_that_on_TiO₂": {"without the inhibitor": {"r²SCAN+rVV10": ["-3.0 to 0.0", "-5.5 to 0.0", "-7.2 to 0.0"], "rev-vdW-DF2": ["-8.8 to 0.0", "-10.2 to 0.0", "-11.1 to -0.1"], "optB88-vdW": ["-8.1 to 0.0", "-9.6 to 0.0", "-10.6 to 0.0"], "spread": [5.8, 4.7, 3.9]}}, "at_250_C": {"the inhibitor": "By r²SCAN+rVV10, on Cu(111) the inhibitor doesn't stay, and on TiO₂ it thins or decomposes. On TiO₂ heat removes a better-held molecule of the layer in very roughly 10^-4 s (C₄H₁₂NOSi* + H* → C₄H₁₃NOSi, +1.6 eV). What that leaves can differ from the calculated gap. On TiO₂ H₂O removes a better-held molecule of the layer in very roughly 10^2 s (C₄H₁₂NOSi* + H₂O → C₄H₁₃NOSi + OH*, +1.1 eV), which may only thin it, as it's crowded. What that leaves can differ from the calculated gap.", "without the inhibitor": "By r²SCAN+rVV10, on Cu(111) the precursor is taken up by reacting (HfCl₄ → HfCl₃* + Cl*), at about 10^-1 s⁻¹, or at about 10^4 s⁻¹ if that product, which can fall back, is used up at once. On TiO₂ the precursor binds by 2.1 eV and stays, and is assumed to be taken up at every collision, which is an upper limit, as any barrier on its way in is left out. Its calculated uptake is left undecided between the two by all 3 methods."}}}